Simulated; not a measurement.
{"formula": "La2(HPO3)3·H2O", "space_group": "C2/c", "property": "surface energy and band edges", "of": {"face": "(1 0 0)", "termination": "HO, with H at 0.58 Å beneath it as cut"}, "method": {"name": "r²SCAN on a slab, with HSE06 for the band edges that are marked so", "program": "dft", "known_error": "In our tests on ten faces, ionisation energies were on average 0.4 eV off in HSE06 and 0.8 in r²SCAN, and up to 1.1 and 1.7 too low (MgO), and seven faces' affinities 0.3 and 0.4 eV off on average, and up to 0.9 and 1.2; the surface energy is untested."}, "notes": ["The band edges are the crystal's own, and leave out the face's states in the gap.", "The cut parts a slightly buckled plane of atoms, and a face that ends in the whole plane can have very different values.", "The cut breaks 4.2 La–O (2.44 Å) bonds per nm², for the two new faces together.", "The slab is bare and stoichiometric. A learned potential (PET-OMat) chose its cut and starting positions, from which r²SCAN relaxed it, with its middle held. A reconstruction may have been missed.", "The remaining notes are on the crystal's structure and ground state.", "The gap in r²SCAN is typically 20 to 30% too narrow, by our tests."], "caution": "Some of these results are doubtful; see the notes after them.", "structure": {"cell": {"a": 20.885, "b": 6.71, "c": 14.149, "beta": 101.34}, "sites": [["La", "8f", 0.1132, 0.116, 0.1555], ["La", "8f", 0.2167, 0.0004, 0.9159], ["H", "8f", 0.0036, 0.4034, 0.1759], ["H", "8f", 0.0328, 0.2676, 0.8621], ["H", "8f", 0.0609, 0.4437, 0.673], ["H", "8f", 0.092, 0.4125, 0.4642], ["H", "8f", 0.1719, 0.366, 0.7579], ["P", "8f", 0.0598, 0.0775, 0.8822], ["P", "8f", 0.1332, 0.3697, 0.5529], ["P", "8f", 0.2161, 0.4933, 0.8149], ["O", "8f", 0.0049, 0.0701, 0.377], ["O", "8f", 0.0501, 0.4235, 0.1953], ["O", "8f", 0.0944, 0.254, 0.6146], ["O", "8f", 0.1037, 0.0399, 0.8082], ["O", "8f", 0.1072, 0.0895, 0.9798], ["O", "8f", 0.1607, 0.4318, 0.0976], ["O", "8f", 0.1807, 0.3108, 0.3215], ["O", "8f", 0.1921, 0.2529, 0.5322], ["O", "8f", 0.2243, 0.0178, 0.7331], ["O", "8f", 0.2361, 0.3807, 0.912]], "relaxed_in": "r²SCAN", "starting_structure": "a calculated one from the Materials Project", "slab": {"atoms": 160, "thickness_A": 20.5, "surface_cell": {"a": 6.71, "b": 14.15, "gamma": 90.0}}}, "values": {"surface_energy_J_per_m2": 0.31, "ionisation_energy_eV": 7.79, "electron_affinity_eV": 2.34, "ionisation_energy_hse06_eV": 8.58, "electron_affinity_hse06_eV": 1.35, "gap_at_face_eV": 5.18, "filled_surface_states_above_valence_top_eV": 0.27, "tensile_surface_stress_averaged_over_directions_N_per_m": 0.4, "outer_atoms_move_out_from_slab_middle_A": {"O": -0.14, "H": -0.23}}, "ground_state": {"method": "r²SCAN", "program": "dft", "energy_above_hull_meV_per_atom": 31, "magnetic_order": "none"}, "notes_on_the_results": {"notes": ["Relaxing moves H atoms by up to 1.8 Å, so the values are of a face that has rearranged, and may no longer end as it was cut."]}, "run_times": {"this_property": ["The learned potential PET-OMat, first guess at the structure, which DFT may not use (80 atoms): 16 s on 4 vCPUs (AMD EPYC).", "The learned potential PET-OMat, screening and relaxations of candidate slabs, 5 runs: from 9 s (at most 128 atoms) to 61 min (at most 200 atoms, 8 faces) on 16 vCPUs, summing to 95 min.", "r²SCAN relaxation in a fixed cell, 6 runs (cell with vacuum): from 5.0 min (80 atoms, 9 k-points, 6 steps) to 7.6 h (240 atoms, 4 k-points, 26 steps) on 16 vCPUs (AMD EPYC), summing to 11 h.", "r²SCAN single point, 11 runs: from 22 s (80 atoms, 2 k-points, cell with vacuum) to 9.1 min (240 atoms, 4 k-points, cell with vacuum) on 16 vCPUs, summing to 24 min.", "r²SCAN single point with band energies, 4 runs: from 34 s (80 atoms, 9 k-points, bands at 1 k-point) to 34 min (240 atoms, 4 k-points, bands at 14 k-points, cell with vacuum) on 16 vCPUs, summing to 66 min.", "HSE06 single point with band energies (80 atoms, 9 k-points, bands at 3 k-points): 9.1 min on 32 vCPUs (AMD EPYC).", "HSE06 single point, 2 runs (80 atoms, cell with vacuum): 17 min (2 k-points) and 56 min (4 k-points) on 16 vCPUs (AMD EPYC).", "Together these used 250 vCPU-hours.", "These runs were for 3 cuts of its faces together."]}}